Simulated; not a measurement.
{"formula": "SrTaNbIr2", "space_group": "I-4m2", "property": "Mössbauer parameters", "of": {"nucleus": "193Ir"}, "method": {"name": "r²SCAN", "program": "dft", "known_error": "These runs use's own PAW data, which differ from the ground state's."}, "notes": ["Spin–orbit coupling is left out, which can move the gradients at and beside Ta and Ir. In our tests it moved some heavy elements' by next to nothing, and Bi's in Bi₂Se₃ by over half."], "structure": {"cell": {"a": 4.482, "c": 10.599}, "sites": [["Sr", "2a", 0, 0, 0], ["Ta", "2c", 0, 0.5, 0.25], ["Nb", "2d", 0, 0.5, 0.75], ["Ir", "4e", 0, 0, 0.3719]], "relaxed_in": "r²SCAN", "starting_structure": "a calculated one from the Alexandria database"}, "values": {"sites": {"Ir": {"isomer_shift_mm_per_s": 2.81, "quadrupole_splitting_mm_per_s": -4.28, "Vzz_1e21_V_per_m2": -27.7, "asymmetry": 0.04, "Vzz_axis": "along c (towards a neighbouring Ir)"}}}, "ground_state": {"method": "r²SCAN", "program": "dft", "energy_above_hull_meV_per_atom": 0, "magnetic_order": "none"}, "notes_on_the_results": {"notes": ["The parameters are for atoms at rest. Velocities are for the γ ray of 73 keV. The splitting has the sign of eQVzz, for the ground level's tabulated quadrupole moment Q of +751 mb (Stone, IAEA, INDC(NDS)-0833, 2021).", "By Löwdin's projections in the DFT code, Ir's d orbitals hold 7.88 electrons, and dxy + dx²−y² − (dxz + dyz)/2 − dz² is −0.04, with z along the axis of Vzz. These counts move charge from anions to cations, so they compare only between sites with like neighbours, and to about 0.03 electron. A positive imbalance makes Vzz more positive, but uneven p orbitals, which aren't counted, often outweigh it.", "The isomer shift is against Ir metal, from the density at the nucleus by a straight line that is fitted to the measured shifts of 7 sites. So few sites make the known error itself unsure, and five of them are complex ions, which we calculated in salts of our own choice."]}, "run_times": {"this_property": ["r²SCAN single point with electric field gradients (5 atoms, 3,888 k-points): 2.4 min on 4 vCPUs (Intel Xeon).", "r²SCAN single point with electric field gradients on a coarser k-mesh as a check (5 atoms, 1,728 k-points): 34 s on 4 vCPUs (Intel Xeon).", "r²SCAN single point (5 atoms, 864 k-points): 25 s on 4 vCPUs (AMD EPYC).", "Together these used 13 vCPU-minutes."]}}